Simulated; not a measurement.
{"formula": "Zn4B6O12S", "space_group": "I-43m", "property": "electric field gradients and quadrupole couplings", "method": {"name": "r²SCAN", "program": "dft", "known_error": "In our tests on 74 crystals, 83 quadrupole couplings of various elements lay typically 10% from the measured ones, and within 25% four times in five, though small ones can be far off."}, "notes": ["The gradients are for atoms at rest. Vzz is the tensor's principal value of largest size. A coupling is the size of eQVzz/h, for the isotope's tabulated quadrupole moment Q (Stone, IAEA, INDC(NDS)-0833, 2021).", "The remaining notes are on the crystal's structure and ground state.", "The gap in r²SCAN is typically 20 to 30% too narrow, by our tests."], "caution": "Some of these results are doubtful; see the notes after them.", "values": {"sites": {"Zn": {"Vzz_1e21_V_per_m2": -2.64, "asymmetry": 0.0, "isotope": "67Zn", "quadrupole_coupling_size_MHz": 7.78, "highest_NQR_line_MHz": 2.33}, "B": {"Vzz_1e21_V_per_m2": -0.14, "asymmetry": 0.0, "Vzz_axis": "along ⟨100⟩", "isotope": "11B", "quadrupole_coupling_size_MHz": 0.137, "highest_NQR_line_MHz": 0.069}, "O": {"Vzz_1e21_V_per_m2": -9.61, "asymmetry": 0.82, "isotope": "17O", "quadrupole_coupling_size_MHz": 5.95, "highest_NQR_line_MHz": 1.62}, "S": {"Vzz_1e21_V_per_m2": 0.0}}}, "structure": {"cell": {"a": 7.622}, "sites": [["Zn", "8c", 0.1711, 0.1711, 0.1711], ["B", "12d", 0.25, 0.5, 0], ["O", "24g", 0.1429, 0.1429, 0.425], ["S", "2a", 0, 0, 0]], "relaxed_in": "r²SCAN", "starting_structure": "a measured one from the Crystallography Open Database"}, "ground_state": {"method": "r²SCAN", "program": "dft", "energy_above_hull_meV_per_atom": 0, "magnetic_order": "none"}, "notes_on_the_results": {"notes": ["By Löwdin's projections, B's p orbital along the axis of Vzz holds 0.59 electrons, and the two across it 0.59 each on average. These counts move charge from anions to cations, so they compare only between sites with like neighbours, and to about 0.03 electron. So small an imbalance says little about the gradient.", "Where the asymmetry is near 1, Vzz's sign and axis say little."]}, "run_times": {"this_property": ["r²SCAN single point with electric field gradients (23 atoms, 6×6×6 k-mesh): 16 s on 4 vCPUs (AMD EPYC).", "r²SCAN single point (23 atoms, 6×6×6 k-mesh): 21 s on 4 vCPUs (AMD EPYC).", "Together these used 2.5 vCPU-minutes."]}}